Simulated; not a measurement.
{"formula": "Mg4NiIr", "space_group": "P4/mmm", "property": "plasma frequency and Fermi velocity", "method": {"name": "r²SCAN", "program": "The DFT code and BoltzTraP2 26.3.1", "known_error": "In our tests on 28 metals, its plasma frequencies missed the measured ones by 13% in the median and were mostly too high, most of all in the magnets Fe and FeSn, at 1.7 and 2.6 times the measured."}, "notes": ["BoltzTraP2 interpolated the bands from 126 irreducible k-points. The sums over the Fermi surface are at 300 K, without spin–orbit coupling. The plasma frequency is Drude's, unscreened. All electrons are taken to have one mean free path λ, which isn't calculated. Correlations that make electrons heavier are left out.", "These are the figures of the magnetic order that is given, and can change much with that order."], "caution": "The crystal's structure or ground state is in some doubt; see the notes after the results.", "values": {"plasma_frequency_eV": 4.65, "rms_fermi_velocity_1e5_m_per_s": 6.24, "resistivity_times_mean_free_path_1e-16_ohm_m2": 16.2, "lowest_plasma_frequency_eV": 4.4, "highest_plasma_frequency_eV": 5.11, "resistivity_times_mean_free_path_along_best_axis_1e-16_ohm_m2": 15.8, "resistivity_times_mean_free_path_along_worst_axis_1e-16_ohm_m2": 17.0}, "structure": {"cell": {"a": 3.145, "c": 10.104}, "sites": [["Mg", "2g", 0, 0, 0.3565], ["Mg", "2h", 0.5, 0.5, 0.143], ["Ni", "1a", 0, 0, 0], ["Ir", "1d", 0.5, 0.5, 0.5]], "relaxed_in": "r²SCAN", "starting_structure": "a calculated one from the Alexandria database"}, "ground_state": {"method": "r²SCAN", "program": "dft", "energy_above_hull_meV_per_atom": 74, "magnetic_order": "antiferromagnetic", "kind_of_order_is_decided_in_this_method": false}, "notes_on_the_results": {"notes": ["The plasma frequency is 4.40 eV in the ab plane and 5.11 along c, with a root mean square of 4.65. On their own k-mesh, these sums have 0.35 states per eV and atom at the Fermi level.", "The resistivity times λ is 15.8 × 10⁻¹⁶ Ω m² in the ab plane and 17.0 along c, with a harmonic mean of 16.2.", "The remaining notes are on the crystal's structure and ground state.", "The magnetic order is undecided, since the lowest states are too close to rank with confidence. DFT often gives a metal weak moments that the real one lacks, so this one's may not be real."]}, "run_times": {"this_property": ["r²SCAN single point with band energies, 3 runs (12 atoms, 484 k-points, spin-polarised): from 19 s (bands at 63 k-points) to 65 s (bands at 320 k-points) on 16 vCPUs, summing to 1.7 min.", "BoltzTraP2, band interpolation and Boltzmann transport, 2 runs (12 atoms, 26 bands): 19 s (63 irreducible k-points) and 20 s (126 irreducible k-points) on 4 vCPUs (Intel Xeon).", "Together these used 30 vCPU-minutes."]}}